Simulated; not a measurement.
{"formula": "TbPS4", "space_group": "I4_1/acd", "property": "refractive index and optical absorption", "method": {"name": "r²SCAN by independent particles, moved to HSE06's gap, without excitons, local fields, phonons or spin–orbit coupling", "program": "our DFT code", "known_error": "We have no test with 4f electrons held in the core, and in our tests on 54 other crystals with direct gaps over 1.2 eV, it missed the refractive index measured below the gap by 3% on average."}, "notes": ["The 4f electrons of Tb are held in the core, so every transition from or to them is missing, and the real crystal can absorb light below these onsets.", "The onsets share the error of HSE06's gap. In our tests on six semiconductors with 4f electrons in the core, HSE06's gap was narrower than the measured one, mostly an edge of absorption, by 0.35 eV on average and by up to 0.6.", "Coordinates of k are in the reciprocal axes of the conventional cell.", "The remaining notes are on the crystal's structure and ground state.", "Tb is calculated as trivalent, with its 4f electrons held in the core, so their moment and levels are left out. Its PAW file is pslibrary's, regenerated with an added f projector that was set by agreement with VASP.", "The gap in r²SCAN is usually too narrow, but the 4f levels that are left out, above all Pr's and Tb's, can really lie inside a wide gap, and make the real one narrower still."], "structure": {"origin_choice": 2, "cell": {"a": 10.755, "c": 19.102}, "sites": [["Tb", "8a", 0, 0.25, 0.375], ["Tb", "8b", 0, 0.25, 0.125], ["P", "16e", 0.0376, 0, 0.25], ["S", "32g", 0.0662, 0.0038, 0.839], ["S", "32g", 0.0884, 0.1134, 0.0031]], "relaxed_in": "r²SCAN", "starting_structure": "a measured one from the Crystallography Open Database"}, "values": {"refractive_index_at_long_wavelengths": 2.36, "electronic_permittivity": 5.56, "refractive_index_at_589_nm": 2.47, "refractive_index_at_589_nm_by_polarisation": {"across c": 2.45, "along c": 2.51}, "birefringence_at_long_wavelengths": 0.048, "birefringence_at_589_nm": 0.055, "abbe_number": 17, "onset_of_direct_absorption_at_1_per_μm_eV": 3.27, "onset_above_band_gap_eV": 0.05, "onset_of_direct_absorption_at_10_per_μm_eV": 4.12, "direct_absorption_at_589_nm_per_μm": 0, "efficiency_of_an_ideal_solar_cell_0.5_μm_thick_by_direct_absorption_percent": 2.2}, "ground_state": {"method": "r²SCAN", "program": "our DFT code", "energy_above_hull_meV_per_atom": 0, "magnetic_order_without_4f_moments": "none"}, "notes_on_the_results": {"notes": ["Every transition is moved up by 0.64 eV, which makes the least direct gap 3.24 eV, as in HSE06. The band gap in HSE06 is 3.22 eV, and without phonons nothing is absorbed between the two.", "The transition across r²SCAN's least direct gap, at a point near k = (0.2, 0, 1), is weak: its Kane energy 2|p|²/m is 0.22 eV, as a mean over polarisations (0.00 across c and 0.64 along c). That is summed over the 2 transitions within about 0.03 eV of the lowest. The first transition at that point whose mean Kane energy is 1 eV or more lies 1.50 eV higher.", "Some polarisation reaches 1 per μm at 3.24 eV, and at 3.45 eV all of them do, a spread of 0.21 eV. By axis, it is first reached at 3.45 eV across c and 3.24 eV along c.", "Up to 10 eV, the mean ε₂, smoothed by 0.1 eV, has peaks of 8.1 at 5.4 eV and 7.7 at 7.9 eV."]}, "run_times": {"this_property": ["Our DFT code, HSE06 single point with band energies (48 atoms, 2×2×2 k-mesh, bands at 3 k-points): 5.6 min on 32 vCPUs (AMD EPYC).", "Our DFT code, r²SCAN single point with independent-particle optics (48 atoms, 16 k-points, 404 bands, k·p interpolation between the k-points): 3.9 min on 4 vCPUs (AMD EPYC).", "Our DFT code, r²SCAN single point with independent-particle optics (48 atoms, 16 k-points, 1 k-point for the optics, 132 empty bands): 28 s on 16 vCPUs (AMD EPYC).", "Together these used 3.4 vCPU-hours."]}}